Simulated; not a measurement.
{"series": "Core levels after a step on hydroxylated α-Al₂O₃(0001), with 15.3 bridging OH per nm²: SbL₃ binds at O–H and loses L as HL", "what_changes": "the ligand L", "about": "These values are gathered from the members' own records, and the series may have further members that aren't given here. A pair of members is compared in the methods that have both. The methods disagree on it if two put it in opposite orders, each by more than any stated margin, and it's otherwise too close to tell if one is within that margin. Signs are counted likewise. A percentage is null where the mean size is within the margin. Agreement between methods doesn't show that they're right.", "quantities": [{"quantity": "Sb 3d5/2 binding energy from the clean face's vacuum level, in eV", "methods_and_checks": ["Plane-wave PAW DFT in VASP 6.6.1, as the difference of total energies with and without a core hole, corrected on a surface for the hole's periodic images. Each functional takes the same structure, which r²SCAN+rVV10 in our DFT code relaxed, mostly from a learned potential's proposal. Each element's binding energies are tied to one measured line, so the functionals' agreement on their size shows little, and it's their changes between members that test them. The runs have a frozen core, and on our test molecules r²SCAN's 2p shifts of Al, Si, P and S were on average 6 to 7% larger than all-electron PySCF's, by up to 0.6 eV, and some metals' were off by as large a share or more. A small shift whose initial- and final-state parts nearly cancel can be off by a larger one. A member with unlike atoms of an element gives the sort that its note names. Unless the quantity names an element, that atom can be of another element from one member to the next, as the one that binds comes first. Outside metals each face has its own zero, its vacuum level, so a change of binding energy between faces includes that of their potentials, and spectra wouldn't show it as it stands. Members can differ in their site and coverage, and their own records have the known errors."], "members": [{"member": "Cl", "note": "3d5/2 of Sb in Cl2Sb, bonded to 2 Cl, and to O of the surface; its own record has a doubt; its sort is unchecked against measurements. Its energy was slow to settle, probably as electrons drifted into a level that the hole pulls down, so every functional's value may include some or all of that transfer.", "r²SCAN": 534.54, "HSE06": 534.69, "PBEsol": 534.44}, {"member": "NMe₂", "note": "3d5/2 of Sb in C4H12N2Sb, bonded to 2 N, and to O of the surface; its own record has a doubt; its sort is unchecked against measurements. Its energy was slow to settle, probably as electrons drifted into a level that the hole pulls down, so every functional's value may include some or all of that transfer.", "HSE06": 534.16, "PBEsol": 533.99}, {"member": "OEt", "note": "3d5/2 of Sb in C4H10O2Sb, bonded to 2 O, and to O of the surface; its own record has a doubt; its sort is unchecked against measurements. Its energy was slow to settle, probably as electrons drifted into a level that the hole pulls down, so every functional's value may include some or all of that transfer.", "r²SCAN": 534.27, "HSE06": 534.41, "PBEsol": 534.2}]}, {"quantity": "shift from the substrate's own line, of a surface atom that the species has changed, in eV", "methods_and_checks": ["Plane-wave PAW DFT in VASP 6.6.1, as the difference of total energies with and without a core hole, corrected on a surface for the hole's periodic images. Each functional takes the same structure, which r²SCAN+rVV10 in our DFT code relaxed, mostly from a learned potential's proposal. Each element's binding energies are tied to one measured line, so the functionals' agreement on their size shows little, and it's their changes between members that test them. The runs have a frozen core, and on our test molecules r²SCAN's 2p shifts of Al, Si, P and S were on average 6 to 7% larger than all-electron PySCF's, by up to 0.6 eV, and some metals' were off by as large a share or more. A small shift whose initial- and final-state parts nearly cancel can be off by a larger one. A member with unlike atoms of an element gives the sort that its note names. Unless the quantity names an element, that atom can be of another element from one member to the next, as the one that binds comes first. Outside metals each face has its own zero, its vacuum level, so a change of binding energy between faces includes that of their potentials, and spectra wouldn't show it as it stands. Members can differ in their site and coverage, and their own records have the known errors."], "members": [{"member": "Cl", "note": "1s of surface O bonded to 2 Al, and to Sb of the species; its own record has a doubt; its sort is unchecked against measurements. Its energy was slow to settle, probably as electrons drifted into a level that the hole pulls down, so every functional's value may include some or all of that transfer.", "HSE06": 0.33}, {"member": "NMe₂", "note": "1s of surface O bonded to 2 Al, and to Sb of the species; its own record has a doubt; its sort is unchecked against measurements. Its energy was slow to settle, probably as electrons drifted into a level that the hole pulls down, so every functional's value may include some or all of that transfer.", "HSE06": 0.21, "PBEsol": 0.21}, {"member": "OEt", "note": "1s of surface O bonded to 2 Al, and to Sb of the species; its own record has a doubt; its sort is unchecked against measurements. Its energy was slow to settle, probably as electrons drifted into a level that the hole pulls down, so every functional's value may include some or all of that transfer.", "HSE06": 0.22, "PBEsol": 0.22}]}, {"quantity": "C 1s binding energy from the clean face's vacuum level, in eV", "methods_and_checks": ["Plane-wave PAW DFT in VASP 6.6.1, as the difference of total energies with and without a core hole, corrected on a surface for the hole's periodic images. Each functional takes the same structure, which r²SCAN+rVV10 in our DFT code relaxed, mostly from a learned potential's proposal. Each element's binding energies are tied to one measured line, so the functionals' agreement on their size shows little, and it's their changes between members that test them. The runs have a frozen core, and on our test molecules r²SCAN's 2p shifts of Al, Si, P and S were on average 6 to 7% larger than all-electron PySCF's, by up to 0.6 eV, and some metals' were off by as large a share or more. A small shift whose initial- and final-state parts nearly cancel can be off by a larger one. A member with unlike atoms of an element gives the sort that its note names. Unless the quantity names an element, that atom can be of another element from one member to the next, as the one that binds comes first. Outside metals each face has its own zero, its vacuum level, so a change of binding energy between faces includes that of their potentials, and spectra wouldn't show it as it stands. Members can differ in their site and coverage, and their own records have the known errors."], "members": [{"member": "NMe₂", "note": "1s of C in C4H12N2Sb, bonded to 3 H and N; its own record has a doubt; its sort is unchecked against measurements. Its energy was slow to settle, probably as electrons drifted into a level that the hole pulls down, so every functional's value may include some or all of that transfer.", "HSE06": 290.13}, {"member": "OEt", "note": "1s of C in C4H10O2Sb, bonded to 2 H, O and C; its own record has a doubt; its sort is unchecked against measurements. Its energy was slow to settle, probably as electrons drifted into a level that the hole pulls down, so every functional's value may include some or all of that transfer.", "r²SCAN": 290.42, "HSE06": 290.44, "PBEsol": 290.39}]}]}